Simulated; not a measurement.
{"property": "formation energy and charge levels of a defect in a 2D semiconductor or insulator", "host": "monolayer MoS₂ (2H) under 2% biaxial tension", "formula": "MoS2", "defect": "an adatom of N", "symbol": "N_ad", "series": ["Adatoms on monolayer MoS₂ under 2% biaxial tension, with what is put in changing", "N_ad in monolayer MoS₂, with the biaxial strain changing"], "method": "Plane-wave PAW DFT in our DFT code, on a free-standing monolayer that repeats only in its plane, with no symmetry and no vibrations. r²SCAN+rVV10 made 101 rough relaxations in a cell of 48 sites at one k-point, from different sites, remade bonds, random moves and net spins, and from the lowest neutral shapes among 120 relaxations in a learned potential. The search had no starts from the learned potential PET-MAD. In 3,051 other cases its starts gave a neutral form over 0.1 eV (4% of a typical gap) below the other first starts' in 1.0%, and such a form of another defect in 2.4%. That test covered only neutral states. r²SCAN+rVV10 relaxed the lowest few at each charge in the main cell of 108 sites at Γ, and HSE06, which has no dispersion here, relaxed the lowest few of those, and each charge's shape at the next. r²SCAN+rVV10 also tried HSE06's lowest. rev-vdW-DF2 relaxed only r²SCAN+rVV10's lowest, or failing that HSE06's. Each of these three functionals has its own lattice, which is strained and held. Forces were brought under 0.025 eV/Å. The charges from −2 to +2 were tried. The screened hybrid is a single point on HSE06's structure. It is r²SCAN with a share of exact exchange that follows the sheet's calculated screening, from 6% at short range to 100% at long range. Spin–orbit coupling is only in the values that name it, which are single points with any moment along the normal. Each listed charge's lowest state in the main cell was tested by our DFT code's search for lower electronic states. A charged cell is corrected to a lone defect by our own form of the dielectric-slab correction (after Komsa and others, Phys. Rev. X 4, 031044), with r²SCAN+rVV10's static polarisabilities and the far atoms' potentials.", "lab_check_and_known_error": "This kind missed its lab check for levels, sites and ionisation energies, and passed it for the type of doping. The levels were measured by tunnelling in Mo and W dichalcogenides on substrates, while these sheets are free, and are themselves uncertain by 0.1 to 0.35 eV. With spin–orbit shifts added, HSE06's one-electron levels missed 21 measured depths by 0.30 eV on average (14% of the gap, against a mark of 10%), mostly by being shallower, and ordered 87% of clearly different pairs rightly. Its charge transition levels missed 12 by 0.29 eV (15%), the screened hybrid's by 0.27 (14%), and both ordered only 55% rightly. HSE06 had the measured type of doping in 24 of 26 cases, and the site, shape or spin in 10 of 14, some of them measured on thicker crystals, and two hosts' ionisation energies missed by 3% on average. Before doubtful measurements were set aside those were 25 of 29, 10 of 15 and, for three hosts, 6%. No formation energy was checked against a measurement. In r²SCAN+rVV10, and mostly in Mo and W dichalcogenides, a cell about twice as large moved formation energies and levels by 0.02 eV on average (under 1% of the mean energy or gap), though a shallow carrier's can move by 0.2. In that functional VASP repeated 49 formation energies to 0.02 eV on average (0.7% of their mean size), and 99 levels to under 0.01 eV (0.3% of the gap). In 59 cases from across this kind, a search with three times the starts found an HSE06 state that was over 0.1 eV lower (4% of a typical gap) at 10 of 195 charges, by up to 0.85 eV, though at none in a Mo or W dichalcogenide.", "definitions": "A defect counts as named while its guests stay near their sites and no other atom leaves its own by most of a bond. Other defects of the same atoms, such as swaps, weren't searched in full. Charge transition levels are thermodynamic, between the lowest shapes and spins found at each charge, and include the weakly screened energy of charging a sheet in vacuum. Of the band gaps, only the screened hybrid's and G₀W₀'s have that energy too, so a level just beyond another method's edge (a negative depth) can be inside a free sheet's gap. The screened hybrid's depths can be a few tenths of an eV too large, as its gap is mostly wider than G₀W₀'s and lacks spin–orbit coupling. A substrate or a dielectric would narrow the gap, and make donors and acceptors shallower. A carrier spreads over the cell if its mean weight on the outer half of the atoms is over 60% of that on all. A charge that is only such a carrier isn't counted, and a method that doesn't hold a charge has no value for its levels. A defect that is positive at mid-gap acts as a donor, and one that is negative as an acceptor, while a neutral one may still be a deep trap. There two charges are given where a level lies within 0.1 eV, and a neutral defect's spread carrier counts as given up. The screening length is 2π times the in-plane polarisability. One-electron levels are Kohn–Sham eigenvalues above that method's valence band, aligned by the far atoms with no charge correction. They're among the ten bands on either side of the last filled one, less those that spread over the cell. Without spin or spin–orbit coupling each holds two electrons. HSE06's solid reservoirs have r²SCAN+rVV10's cells, which are scaled to its own minimum unless they hold layers, chains or molecules. In a limit that is rich in one of the host's elements, the monolayer sets the other's, and no further compound is considered. A method in which the monolayer is unstable against its elements has no such limits. Heights count from the bent sheet, and nearest atoms are in Å from the defect's middle, with z along the normal. Moments are Hirshfeld's. A small v is a vacancy.", "notes": ["In HSE06 and r²SCAN+rVV10 neutral N_ad is metastable, since the same atoms are lower as another defect, which is described at the end. No barrier between them was calculated, and no other neutral value is of that form.", "At the charge +2, r²SCAN+rVV10 didn't hold a further hole at the defect.", "At the charge -2, r²SCAN+rVV10 didn't hold a further electron at the defect."], "host_values": {"lattice_constants_Å": {"HSE06": [3.213], "r²SCAN+rVV10": [3.236], "rev-vdW-DF2": [3.233]}, "bonds_in_HSE06_Å": {"Mo–S": [2.4]}, "band_gap_eV": {"HSE06": 1.75, "screened hybrid": 2.24, "r²SCAN+rVV10": 1.29, "rev-vdW-DF2": 1.31, "r²SCAN+rVV10 with spin–orbit coupling": 1.29}, "valence_band_from_the_vacuum_eV": {"HSE06": -6.28, "screened hybrid": -6.51, "r²SCAN+rVV10": -6.02, "rev-vdW-DF2": -6.06, "r²SCAN+rVV10 with spin–orbit coupling": -6.01}, "static_screening_length_in_r²SCAN+rVV10_Å": 43.9, "formation_energy_eV_per_formula_unit": {"HSE06": -2.88, "r²SCAN+rVV10": -2.74, "rev-vdW-DF2": -2.64}}, "formation_energy_when_neutral_eV": {"caution": "Some of these results are doubtful; see the notes after them.", "from N₂ gas": {"HSE06": 3.99, "r²SCAN+rVV10": 3.57, "rev-vdW-DF2": 3.45}, "notes_on_the_results": {"caution": ["At the charge 0 the same atoms were 1.3 eV lower as another defect, in HSE06, which isn't counted."]}}, "energy_released_as_the_free_neutral_atom_joins_the_sheet_eV": {"HSE06": 0.91, "r²SCAN+rVV10": 1.22, "rev-vdW-DF2": 1.7}, "charge_with_the_Fermi_level_at_mid_gap": {"HSE06": "0", "screened hybrid": "0", "r²SCAN+rVV10": "0", "rev-vdW-DF2": "0"}, "charges_stable_within_the_gap": {"HSE06": [1, 0, -1], "screened hybrid": [1, 0, -1]}, "charge_transition_levels": [{"transition": "(+1/0)", "caution": "Some of these results are doubtful; see the notes after them.", "from_the_vacuum_eV": {"HSE06": -5.77, "screened hybrid": -5.82, "r²SCAN+rVV10": -5.8, "rev-vdW-DF2": -5.8, "r²SCAN+rVV10 with spin–orbit coupling": -5.8}, "above_the_valence_band_eV": {"HSE06": 0.51, "screened hybrid": 0.68, "r²SCAN+rVV10": 0.22, "rev-vdW-DF2": 0.26, "r²SCAN+rVV10 with spin–orbit coupling": 0.21}, "below_the_conduction_band_eV": {"HSE06": 1.24, "screened hybrid": 1.55, "r²SCAN+rVV10": 1.08, "rev-vdW-DF2": 1.05, "r²SCAN+rVV10 with spin–orbit coupling": 1.07}, "notes_on_the_results": {"caution": ["At the charge +1 the same atoms were 0.8 eV lower as another defect, in r²SCAN+rVV10's rough search, which isn't counted. At the charge 0 the same atoms were 1.3 eV lower as another defect, in HSE06, which isn't counted."]}}, {"transition": "(0/-1)", "caution": "Some of these results are doubtful; see the notes after them.", "from_the_vacuum_eV": {"HSE06": -4.87, "screened hybrid": -4.97, "r²SCAN+rVV10": -4.92, "rev-vdW-DF2": -4.94, "r²SCAN+rVV10 with spin–orbit coupling": -4.92}, "above_the_valence_band_eV": {"HSE06": 1.41, "screened hybrid": 1.53, "r²SCAN+rVV10": 1.09, "rev-vdW-DF2": 1.12, "r²SCAN+rVV10 with spin–orbit coupling": 1.09}, "below_the_conduction_band_eV": {"HSE06": 0.34, "screened hybrid": 0.7, "r²SCAN+rVV10": 0.2, "rev-vdW-DF2": 0.19, "r²SCAN+rVV10 with spin–orbit coupling": 0.2}, "notes_on_the_results": {"caution": ["At the charge 0 the same atoms were 1.3 eV lower as another defect, in HSE06, which isn't counted."]}}], "agreement_of_the_methods": "HSE06, r²SCAN+rVV10 and rev-vdW-DF2 agree on the sign of the formation energy from the elements, and span 0.54 eV, or 14% of the largest. HSE06, screened hybrid, r²SCAN+rVV10 and rev-vdW-DF2 agree on its charge at mid-gap. From the vacuum, the 4 functionals' (+1/0) levels span 0.05 eV, or 3% of HSE06's gap. From the vacuum, the 4 functionals' (0/-1) levels span 0.10 eV, or 6% of HSE06's gap.", "states": [{"charge": 1, "method": "HSE06", "net_spin_μB": 0, "structure": "One N lies 1.50 Å from the sheet's middle plane, with 1 S at 1.57 Å and 2 Mo at 2.00 and 2.35 Å. Of the host's atoms, these have drawn apart: Mo–S from 2.40 to 3.15 Å.", "Bader_charges_e": ["N -1.34"], "one_electron_levels_in_the_gap_eV": {"HSE06": ["1.30: empty, 45% on Mo, 40% on S, 14% on N"], "r²SCAN+rVV10 with spin–orbit coupling": ["0.77 (×2): empty"]}, "charge_correction_eV": 0.74, "nearest_atoms": ["N 0.00 0.00 1.60", "S 0.81 1.31 1.91", "Mo 0.49 -1.27 0.13", "Mo -1.06 1.61 0.25", "S -1.16 -2.28 1.58", "S -2.75 0.65 1.65", "S 0.59 0.69 -1.27", "S 2.16 -2.16 1.60", "Mo 2.28 1.70 0.10", "Mo -2.71 -1.22 0.08"]}, {"charge": 0, "method": "HSE06", "net_spin_μB": 1, "structure": "One N lies 1.50 Å from the sheet's middle plane, with 1 S at 1.58 Å and 2 Mo at 2.13 Å. Of the host's atoms, these have drawn apart: Mo–S from 2.40 to 3.04 Å and Mo–S from 2.40 to 3.06 Å.", "largest_moments_μB": ["S 0.49", "N 0.13", "Mo 0.08", "Mo 0.07", "Mo 0.05"], "Bader_charges_e": ["N -1.42"], "one_electron_levels_in_the_gap_eV": {"HSE06": ["0.08: up, filled, 53% on Mo, 36% on S, 11% on N", "0.11: down, filled, 51% on Mo, 36% on S, 13% on N", "1.45: down, empty, 56% on S, 35% on Mo, 9% on N"], "r²SCAN+rVV10 with spin–orbit coupling": ["0.03: filled", "0.09: filled", "0.13: filled", "0.85: empty"]}, "nearest_atoms": ["N 0.00 0.00 1.57", "S 1.28 0.77 2.10", "Mo 0.57 -1.47 0.13", "Mo -0.99 1.24 0.14", "S -1.04 -2.48 1.58", "S -2.67 0.35 1.58", "S 0.71 0.42 -1.31", "Mo 2.43 1.42 0.09", "S 2.25 -2.37 1.62", "S -0.94 3.15 1.62", "Mo -2.59 -1.49 0.03"], "next_states_found": [{"higher_by_eV": {"HSE06": 0.01}, "net_spin_μB": 1, "structure": "One N lies 1.49 Å beyond the sheet's outer plane of atoms, in line with a site of S along the normal, with 1 S at 1.53 Å."}]}, {"charge": -1, "method": "HSE06", "net_spin_μB": 0, "structure": "One N lies 1.49 Å beyond the sheet's outer plane of atoms, in line with a site of S along the normal, with 1 S at 1.47 Å.", "Bader_charges_e": ["N -1.35"], "one_electron_levels_in_the_gap_eV": {"HSE06": ["0.55 (×2): filled, 38% on N, 37% on Mo, 24% on S"], "r²SCAN+rVV10 with spin–orbit coupling": ["0.56 (×4): filled"]}, "charge_correction_eV": 0.83, "nearest_atoms": ["N 0.00 0.00 3.00", "S 0.00 0.00 1.52", "S 1.61 2.76 1.51", "S -1.60 2.77 1.51", "S 3.20 0.01 1.51", "S -1.59 -2.77 1.51", "S -3.20 0.01 1.51", "S 1.59 -2.77 1.51", "Mo 1.63 0.94 -0.06", "Mo -1.63 0.94 -0.05", "Mo 0.00 -1.89 -0.05"], "next_states_found": [{"higher_by_eV": {"HSE06": 0.06}, "net_spin_μB": 0, "structure": "One N lies 1.37 Å from the sheet's middle plane, with 1 S at 1.64 Å and 2 Mo at 2.05 Å. Of the host's atoms, these have drawn apart: Mo–S from 2.40 to 3.11 Å (×2)."}]}], "lowest_neutral_shapes_of_the_search": [{"method": "r²SCAN+rVV10, roughly, in the small cell", "above_the_lowest_eV": 0.0, "net_spin_μB": 1, "structure": "One N lies 1.50 Å from the sheet's middle plane, with 1 S at 1.59 Å and 2 Mo at 2.16 Å. Of the host's atoms, these have drawn apart: Mo–S from 2.42 to 3.07 Å and Mo–S from 2.42 to 3.08 Å."}, {"method": "r²SCAN+rVV10, roughly, in the small cell", "above_the_lowest_eV": 0.06, "net_spin_μB": 1, "structure": "One N lies 1.50 Å beyond the sheet's outer plane of atoms, in line with a site of S along the normal, with 1 S at 1.53 Å."}, {"method": "r²SCAN+rVV10, roughly, in the small cell", "above_the_lowest_eV": 0.27, "net_spin_μB": 1, "structure": "One N lies 0.39 Å beyond the sheet's outer plane of atoms, with 1 S at 1.59 Å and 1 Mo at 2.12 Å. Of the host's atoms, these have drawn apart: Mo–S from 2.42 to 3.15 Å."}, {"method": "r²SCAN+rVV10, roughly, in the small cell", "above_the_lowest_eV": 0.86, "net_spin_μB": 1, "structure": "One N lies 0.72 Å beyond the sheet's outer plane of atoms, with 1 S at 1.55 Å and 1 Mo at 2.25 Å."}], "the_same_neutral_atoms_as_another_defect": {"lower_by_eV": {"HSE06": 1.34, "r²SCAN+rVV10": 1.26}, "method": "HSE06", "net_spin_μB": 1, "structure": "One S lies 1.24 Å outwards and 0.09 Å sideways from a site of S, with 1 N at 1.65 Å. From it, that site's other neighbours are 3 Mo at 3.26 and 3.36 (×2) Å. One N lies 0.40 Å inwards from a site of S, with 1 S at 1.65 Å and 3 Mo at 2.13 (×2) and 2.16 Å."}, "run_times": ["r²SCAN+rVV10 single point in our DFT code (48 atoms): 21 s on 4 vCPUs (Intel Xeon).", "r²SCAN+rVV10 rough relaxations of the search, up to eight in turn, in our DFT code, 18 runs (49 atoms): 47 to 1,473 s each on 4 vCPUs (AMD EPYC 9755).", "relaxations with a learned potential, and not DFT (49 atoms): 5 s on one shared H100.", "r²SCAN+rVV10 single point in our DFT code, 5 runs (108 to 109 atoms): 31 to 142 s each on 16 vCPUs (AMD EPYC, AMD EPYC 9755, Intel Xeon, Intel Xeon 6975P-C).", "r²SCAN+rVV10 relaxation in our DFT code, 12 runs (109 atoms): 85 to 551 s each on 16 vCPUs (AMD EPYC 9755, Intel Xeon 6975P-C, Intel Xeon Platinum 8488C).", "HSE06 single point in our DFT code (108 atoms): 224 s on 16 vCPUs (Intel Xeon).", "HSE06 relaxation in our DFT code, 8 runs (109 atoms): 14 to 36 s each on one H100.", "r²SCAN+rVV10 search for a lower electronic state in our DFT code, 5 runs (109 atoms): 400 to 684 s each on 16 vCPUs (AMD EPYC 9755, Intel Xeon 6975P-C).", "HSE06 search for a lower electronic state in our DFT code, 6 runs (109 atoms): 38 to 74 s each on one H100.", "screened hybrid single point in our DFT code (108 atoms): 23 s on one H100.", "screened hybrid single point with a search for a lower electronic state in our DFT code, 3 runs (109 atoms): 45 to 84 s each on one H100.", "rev-vdW-DF2 single point in our DFT code (108 atoms): 35 s on 16 vCPUs (AMD EPYC).", "rev-vdW-DF2 relaxation with a search for a lower electronic state in our DFT code, 3 runs (109 atoms): 124 to 339 s each on 16 vCPUs (AMD EPYC 9755, Intel Xeon 6975P-C).", "r²SCAN+rVV10 spin–orbit single point in our DFT code (108 atoms): 21 s on one H100.", "r²SCAN+rVV10 spin–orbit single point with a search for a lower electronic state in our DFT code, 3 runs (109 atoms): 21 to 32 s each on one H100."]}